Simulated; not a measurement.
{"material": "amorphous La₅₀Ni₄₄P₆", "nominal_atomic_percent": {"La": 50.0, "Ni": 44.0, "P": 6.0}, "how_its_cells_were_made": "The learned potential PET-MAD-S 1.6 cooled 6 melts of about 100 atoms (starting temperature 1900 to 2200 K) at 21 to 24 K/ps, with its pressure corrected to DFT's, to 45% of their starting temperature, and then to 300 K in a few ps. VASP, in r²SCAN at one k-point, without spin, then relaxed each glass's atoms and volume at 0 K. So fast a quench leaves more disorder than a real glass has, and the composition may really crystallise or unmix.", "cell": "Number 1 of 6. One cell's values scatter about the glass's.", "atoms_in_the_cell": {"La": 50, "Ni": 44, "P": 6}, "structure": {"method": "A learned potential's quench, relaxed in r²SCAN by VASP.", "cubic_cell_side_angstrom": 13.286, "positions_angstrom": {"La": [[1.78, 4.58, 0.25], [11.49, 6.36, 8.03], [12.19, 13.14, 6.92], [8.2, 4.64, 6.62], [3.28, 2.55, 6.98], [13.21, 3.56, 6.73], [12.14, 2.94, 1.6], [6.6, 10.58, 11.23], [9.07, 4.84, 1.65], [10.44, 9.12, 10.71], [2.96, 9.62, 12.18], [9.74, 1.54, 4.33], [4.99, 9.45, 5.78], [4.81, 5.06, 4.81], [4.95, 0.38, 9.39], [11.43, 9.24, 3.92], [10.94, 10.56, 0.76], [11.93, 6.88, 0.36], [6.6, 1.4, 6.23], [0.84, 9.4, 6.39], [12.83, 12.82, 3.48], [6.68, 2.42, 2.31], [2.23, 6.35, 7.24], [4.74, 12.98, 3.37], [3.97, 6.95, 1.88], [8.25, 12.51, 1.47], [3.14, 4.31, 10.26], [13.23, 10.98, 9.84], [8.82, 11.01, 5.65], [3.35, 11.04, 8.6], [1.89, 2.48, 3.4], [0.7, 7.15, 10.73], [0.55, 1.74, 9.89], [5.76, 4.87, 13.02], [8.29, 8.52, 8.02], [0.87, 11.99, 13.19], [4.74, 7.84, 9.53], [2.04, 10.03, 2.89], [5.65, 10.06, 1.52], [2.48, 12.94, 5.77], [8.98, 12.71, 9.01], [0.76, 6.3, 3.55], [10.84, 5.24, 4.42], [3.5, 1.3, 13.05], [10.23, 3.55, 9.96], [11.19, 0.82, 12.24], [7.72, 7.49, 4.13], [7.34, 1.2, 11.95], [8.03, 7.81, 0.26], [7.01, 5.14, 9.81]], "Ni": [[9.14, 5.76, 12.05], [8.37, 3.58, 12.62], [4.69, 5.42, 7.8], [11.14, 0.17, 1.53], [11.39, 5.84, 11.01], [12.36, 2.3, 4.6], [4.13, 4.06, 2.18], [4.42, 2.31, 4.18], [0.2, 8.93, 1.55], [5.97, 12.01, 6.23], [1.71, 0.05, 8.26], [11.41, 9.03, 6.8], [2.22, 12.59, 10.62], [6.43, 5.51, 2.4], [1.6, 7.52, 0.29], [12.96, 4.15, 11.73], [7.77, 4.16, 4.14], [5.66, 12.81, 0.42], [9.01, 1.92, 7.8], [9.98, 7.37, 5.85], [7.37, 13.01, 4.23], [0.8, 2.2, 12.46], [2.13, 12.95, 2.44], [7.22, 2.21, 9.25], [9.52, 2.06, 0.77], [10.75, 4.03, 12.64], [9.39, 6.76, 9.95], [5.36, 2.86, 10.93], [6.75, 10.68, 3.94], [9.94, 7.77, 2.23], [5.33, 7.94, 12.4], [12.53, 7.03, 5.73], [0.49, 0.98, 1.14], [0.25, 4.73, 9.48], [3.54, 11.75, 0.86], [7.37, 7.68, 10.93], [4.24, 12.16, 11.84], [8.64, 9.86, 2.66], [13.12, 9.31, 12.42], [10.77, 3.08, 6.81], [2.02, 8.74, 8.83], [10.19, 11.96, 3.38], [11.23, 1.45, 8.6], [5.25, 3.26, 8.46]], "P": [[9.23, 11.82, 11.8], [6.12, 6.9, 6.93], [6.46, 11.07, 8.22], [2.96, 7.72, 4.63], [3.39, 6.68, 12.18], [10.76, 10.63, 8.06]]}}, "density": {"method": "The volume that VASP's r²SCAN gave after the learned potential's quench.", "known_error": "Against 31 measured amorphous metals it was 3% high on average, and its root-mean-square error in a change was 9%.", "g_per_cm3": 6.88}, "resistivity": {"method": "Calculated by the Kubo–Greenwood formula, in r²SCAN without spin, by our plane-wave PAW DFT code, at 500 eV on a shifted 3×3×3 mesh. The formula's delta function is broadened to a half-width of 0.1 eV at 1/e of its height. The conductivity is averaged over the axes. The structure is VASP's relaxed one, with no thermal motion, so the temperature enters only by the Fermi function. Spin–orbit coupling, localisation beyond the cell, and a real sample's impurities, voids and surfaces are left out.", "known_error": "It narrowly missed our bar on 93 measured amorphous metals with under 40% of Mn, Fe and Co. It was about 10% low on average, and the root-mean-square error of the logarithm was 26% (32% among films), against 53% for one constant. By a split made afterwards, the 71 that are based on transition metals give 21% against 28%, with 83% of clearly different pairs in the right order, where our bar is 85%. All ten that measure over 300 µΩ cm came out at 0.4 to 0.7 of that. Only one of the 93 held nitrogen, and none was a boride or phosphide of an early transition metal.", "at_300_k_microohm_cm": 220.0, "at_other_broadenings_microohm_cm": {"0.05 eV": 224.0, "0.2 eV": 210.0, "0.4 eV": 197.0}, "notes_on_the_results": {"cautions": ["The ten checked alloys that were calculated at over 200 µΩ cm came out at 0.5 to 1.4 of their measured values, and mostly too low."]}}, "density_of_states": {"method": "Our sums over the same levels, in r²SCAN without spin, by our plane-wave PAW DFT code, each broadened by exp(−x²/s²) with s = 0.15 eV, and counting both spins.", "known_error": "It wasn't checked against measurements. A measured Sommerfeld coefficient is larger than the bare one, by the electrons' coupling to vibrations and spins.", "at_the_fermi_level_per_ev_and_atom": 0.76}, "run_times": ["r²SCAN ground state and Kubo–Greenwood sums in our DFT code (100 atoms): 649 s on 16 vCPUs (AMD EPYC)."]}